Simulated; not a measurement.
{"material": "amorphous Hf oxynitride with 43% N", "nominal_atomic_percent": {"Hf": 37.79, "N": 26.75, "O": 35.46}, "how_its_cells_were_made": "The learned potential PET-MAD-S 1.6 cooled 6 melts of about 100 atoms (starting temperature 4400 to 4500 K) at 96 to 99 K/ps, with its pressure corrected to DFT's, to 45% of their starting temperature, and then to 300 K in a few ps. VASP, in r²SCAN+rVV10 without spin, then relaxed each glass's atoms and volume at 0 K. Springs kept the hot anions from pairing. So fast a quench leaves more disorder than a real glass has, and the composition may really crystallise or unmix.", "cell": "Number 3 of 6. One cell's values scatter about the glass's.", "atoms_in_the_cell": {"Hf": 39, "N": 28, "O": 36}, "structure": {"method": "A learned potential's quench, last relaxed in r²SCAN+rVV10 by our DFT code.", "cubic_cell_side_angstrom": 10.908, "positions_angstrom": {"Hf": [[3.44, 0.03, 1.88], [7.76, 4.32, 6.16], [6.17, 5.92, 0.95], [7.83, 1.58, 8.17], [8.09, 6.45, 3.53], [2.05, 4.3, 9.63], [1.65, 5.98, 4.88], [4.56, 4.19, 6.73], [5.12, 5.16, 3.83], [5.49, 2.0, 4.47], [7.09, 4.82, 9.13], [9.51, 6.93, 6.56], [6.11, 9.33, 10.28], [1.47, 1.35, 10.39], [8.99, 9.62, 8.55], [10.71, 3.2, 5.28], [0.51, 0.84, 3.04], [0.55, 9.65, 0.7], [10.22, 4.03, 8.27], [0.39, 5.07, 1.93], [0.97, 7.25, 9.56], [8.3, 3.2, 2.84], [2.42, 1.82, 7.07], [4.25, 7.12, 9.0], [5.35, 10.65, 7.11], [3.04, 7.22, 1.67], [6.14, 8.87, 2.92], [8.4, 0.28, 4.83], [0.5, 10.39, 6.46], [9.61, 2.23, 0.01], [4.91, 2.48, 9.42], [6.34, 7.44, 6.34], [3.89, 3.69, 1.26], [3.26, 9.46, 4.8], [2.83, 10.14, 8.78], [0.2, 8.47, 3.51], [2.59, 2.79, 4.07], [6.47, 1.13, 1.21], [9.11, 7.41, 0.62]], "N": [[5.58, 6.06, 7.74], [3.28, 3.54, 8.18], [3.87, 2.33, 5.76], [7.0, 4.89, 2.68], [2.24, 1.73, 2.34], [3.54, 5.36, 5.29], [6.06, 3.85, 5.23], [4.12, 0.82, 8.29], [8.68, 5.4, 7.87], [2.59, 10.45, 6.41], [6.3, 3.19, 7.95], [7.33, 7.59, 1.92], [1.16, 1.54, 5.1], [10.06, 8.81, 1.82], [5.82, 10.12, 1.25], [4.44, 3.26, 3.19], [4.34, 5.7, 1.96], [5.46, 4.23, 10.66], [10.88, 0.76, 0.83], [7.76, 6.27, 5.6], [1.46, 6.74, 2.89], [0.32, 3.1, 9.91], [5.18, 7.56, 10.72], [1.05, 4.19, 3.9], [7.15, 1.45, 3.27], [2.67, 10.6, 10.82], [1.15, 0.43, 8.47], [1.61, 9.98, 2.72]], "O": [[6.98, 10.49, 8.3], [0.01, 5.48, 6.08], [8.57, 3.22, 9.37], [10.1, 3.38, 1.75], [2.05, 4.56, 0.9], [2.45, 8.14, 8.45], [1.86, 8.09, 0.29], [3.98, 8.65, 2.75], [0.75, 3.14, 7.1], [10.81, 6.24, 0.13], [6.45, 1.27, 10.03], [2.81, 6.13, 9.95], [10.42, 10.24, 4.58], [0.69, 5.52, 8.59], [8.99, 4.21, 4.52], [10.55, 8.68, 7.36], [7.89, 2.54, 0.95], [3.04, 2.65, 10.5], [4.33, 0.13, 3.87], [4.64, 1.68, 1.14], [9.22, 0.11, 6.85], [5.9, 7.15, 4.21], [7.86, 5.89, 10.66], [7.93, 8.28, 7.29], [9.07, 2.81, 6.81], [10.48, 8.74, 9.96], [9.09, 0.63, 9.49], [9.56, 6.06, 2.25], [9.77, 7.45, 4.6], [6.72, 0.91, 6.05], [1.68, 8.16, 5.13], [7.48, 9.58, 4.22], [5.0, 9.04, 5.81], [4.86, 9.09, 8.53], [7.98, 8.74, 10.17], [9.66, 1.78, 3.96]]}}, "density": {"method": "The volume that VASP's r²SCAN+rVV10 gave after the learned potential's quench.", "known_error": "It was 4% from the measured density (root mean square) in 45 oxide glasses and dense films.", "g_per_cm3": 10.1}, "thermal_conductivity": {"method": "Calculated by the harmonic theory of Allen and Feldman, in r²SCAN+rVV10 without spin, by our plane-wave PAW DFT code. That relaxed the cell's atoms again at its volume, to 0.003 eV/Å, and found its force constants by perturbation theory, at 500 eV and Γ. They were interpolated to 4×4×4 wavevectors, with the long-ranged forces of the Born charges. A mode's diffusivity sums its couplings to the others by the heat flux, and we gave that sum's delta function a Gaussian's standard deviation of 1.1 meV, which is four spacings of the lower half of the modes. The modes have Bose–Einstein statistics, and the structure is frozen at every temperature. Anharmonicity, the long free paths of sound waves, any electrons' heat and a film's interfaces are left out.", "known_error": "It usually reads low, and it failed its check on films. For about 55 bulk oxide glasses at room temperature, it gave a median 0.8 of the measured value, and 0.65 to 1.1 for eight in ten. About a quarter of those were measured as diffusivities, which we multiplied by our own heat capacities. For 19 oxide and nitride films the median was 0.8 too, but that range was 0.5 to 1.6, and it predicted the changes between one laboratory's films no better than assuming none. In–Zn and In–Ga–Zn oxides read 0.45 to 0.75, and no oxide of Hf or Zr could be checked. Other temperatures are nearly unchecked, and the cold values can be much lower still, as Si₃N₄'s was at 100 K.", "at_300_k_w_per_m_k": 0.833, "along_x_y_and_z_at_300_k_w_per_m_k": [0.852, 0.791, 0.857], "by_temperature_w_per_m_k": {"100 K": 0.414, "150 K": 0.565, "200 K": 0.682, "250 K": 0.77, "300 K": 0.833, "400 K": 0.913, "500 K": 0.958, "600 K": 0.985}}, "dielectric_response": {"method": "Perturbation theory in r²SCAN+rVV10 by our DFT code, on a shifted 2×2×2 mesh, with the ions' part from the harmonic modes at Γ. One soft mode can dominate that part in a cell.", "known_error": "These weren't themselves checked against measurements. In 356 oxide cells both constants were a median 2% above those of a method in VASP, whose static constant erred by about 25% against measured oxides. That one was 1.6 to 1.8 times too high for five of nine films with much La or Zr, and only 0.4 to 0.6 of the four highest measured constants, those of Nb₂O₅, SrTa₂O₆, LaLuO₃ and a bismuth borate.", "electronic_dielectric_constant": 5.93, "static_dielectric_constant": 28.4, "mean_born_charges_e": {"Hf": 4.96, "N": -3.36, "O": -2.76}}, "run_times": ["r²SCAN+rVV10 relaxation, perturbation theory with a field and Allen–Feldman sums in our DFT code (103 atoms): 927 s on 16 vCPUs (AMD EPYC)."]}